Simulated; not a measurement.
{"formula": "YSi2", "space_group": "P6/mmm", "property": "relaxed structure and ground state", "method": {"name": "r²SCANh", "program": "dft", "in_general": "The crystal is relaxed with density functional theory in a plane-wave PAW code, using r²SCANh, a hybrid of r²SCAN with a tenth of exact exchange, with spin. DFT starts from a learned potential's guess (PET-MAD or PET-OMat) where that lies near the starting structure, and from the starting structure too where the guess goes far. A few collinear magnetic orders are tried wherever a moment survives, and the relaxation keeps the starting symmetry unless such an order lowers it. All this is at 0 K, for perfectly ordered crystals, without zero-point energy, spin–orbit coupling, a Hubbard U or long-range dispersion forces. Here r²SCAN relaxes each crystal first and searches its magnetic orders. r²SCANh then relaxes it again on a coarser k-mesh, and its energy is corrected to the usual mesh by the change that r²SCAN shows between the two. That leaves an error of about 2 meV per atom in an insulator, and up to 20 in a metal. Where both functionals give a crystal no moments and a gap of over 0.15 eV, and r²SCAN shows that the coarser mesh displaces its structure, that is corrected in the same way.", "caveats": ["The real crystal lacks some of its Si. This is the ideal structure, with none missing."]}, "notes": ["r²SCANh began from r²SCAN's result, and ran on a coarser k-mesh. Its energy is corrected to the usual mesh by the change that r²SCAN shows between the two, which in a metal leaves it uncertain by 5 to 20 meV per atom."], "structure": {"cell": {"a": 4.044, "c": 4.014}, "sites": [["Y", "1a", 0, 0, 0], ["Si", "2d", "1/3", "2/3", 0.5]], "relaxed_in": "r²SCANh", "starting_structure": "a calculated one from the Materials Project", "before_relaxation": {"space_group": "P6/mmm", "cell": {"a": 4.075, "c": 3.99}, "sites": [["Y", "1a", 0, 0, 0], ["Si", "2d", "1/3", "2/3", 0.5]]}}, "values": {"volume_Å3_per_atom": 18.95, "density_g_per_cm3": 4.24, "formation_energy_eV_per_atom": -0.531, "band_gap_eV": 0.0, "magnetic_order": "none"}, "notes_on_the_results": {"notes": ["Relaxed YSi₂: space group P6/mmm, 3 atoms in the primitive cell, 18.95 Å³ per atom, 4.24 g/cm³", "Neighbours: Y has 12 Si at 3.08 Å. Si has 3 Si at 2.34 Å and 6 Y at 3.08 Å.", "Formation energy: −0.531 eV per atom, from hcp Y (space group P6_3/mmc, ferromagnetic in the lowest state that our search found in r²SCANh, unlike the real metal; the moments lower it by about 75 meV per atom) and Si (space group Fd-3m).", "Magnetism: no moments. No lower state with moments came from a search in r²SCAN.", "r²SCAN had relaxed the crystal to 19.10 Å³ per atom.", "Band gap (r²SCANh): none, so it is a metal."]}, "run_times": {"this_calculation": ["r²SCAN single point, 13 runs: from 3 s (3 atoms, 9×9×9 k-mesh, spin-polarised, light settings) to 8 s (6 atoms, 450 k-points, spin-polarised, light settings) on 4 vCPUs, summing to 56 s.", "r²SCAN relaxation, 2 runs (3 atoms): 5 s (810 k-points, 4 steps) and 15 s (4,352 k-points, 5 steps) on 4 vCPUs (Intel Xeon 6975P-C).", "r²SCANh relaxation (3 atoms, 8×8×8 k-mesh, 4 steps): 30 s on 16 vCPUs (AMD EPYC).", "Together these used 13 vCPU-minutes."]}}